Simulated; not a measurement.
{"formula": "Li3RuCl8", "space_group": "C222", "property": "magnetic ordering temperature, exchange couplings and magnons", "method": {"name": "r²SCAN fit to collinear orders' energies, with a classical Monte Carlo", "program": "The DFT code and UppASD 6.0.2", "known_error": "On insulators in our tests, it came within a quarter of the measured ordering temperature for 8 of 17, and was mostly too high."}, "notes": ["The couplings are from the energies of collinear orders, with the relaxed crystal held. 10 runs were made, in cells of up to 24 atoms. The k-meshes have 32 to 36 points.", "The magnons are from linear spin-wave theory without anisotropy.", "The Curie–Weiss temperature is much rougher than an ordering temperature, and can have the wrong sign where couplings compete.", "A coupling's neighbours are the number of such pairs that an atom of its first site has, on average.", "With the same couplings, quantum spins S would have mean-field and Curie–Weiss temperatures (S + 1)/S times as large as these classical ones.", "The remaining notes are on the crystal's structure and ground state.", "r²SCAN can choose the wrong magnetic order, or give one to a crystal that really has none."], "caution": "Some of these results are doubtful; see the notes after them.", "values": {"neel_temperature_K": 33, "mean_field_temperature_K": 49, "curie_weiss_temperature_K": -57, "model_keeps_the_order": true, "magnon_bandwidth_meV": 9.1, "fastest_magnon_speed_km_per_s": 6.3, "slowest_magnon_speed_km_per_s": 3.9, "mean_spins_with_what_they_induce_μB": {"Ru": 3.0}, "chief_couplings": [{"pair": "Ru–Ru", "distance_Å": 6.19, "neighbours": 4, "spins": "opposed", "J_meV": -2.91}, {"pair": "Ru–Ru", "distance_Å": 7.39, "neighbours": 2, "spins": "opposed", "J_meV": -1.04}, {"pair": "Ru–Ru", "distance_Å": 7.39, "neighbours": 2, "spins": "parallel", "J_meV": -0.48}]}, "structure": {"cell": {"a": 7.389, "b": 9.924, "c": 7.392}, "sites": [["Li", "2a", 0, 0, 0], ["Li", "4k", 0.25, 0.25, 0.8112], ["Ru", "2d", 0, 0, 0.5], ["Cl", "4g", 0, 0.2412, 0], ["Cl", "4h", 0, 0.2306, 0.5], ["Cl", "8l", 0.2241, 0.0026, 0.7212]], "relaxed_in": "r²SCAN", "starting_structure": "a calculated one from the Alexandria database"}, "ground_state": {"method": "r²SCAN", "program": "dft", "energy_above_hull_meV_per_atom": 48, "magnetic_order": "antiferromagnetic"}, "notes_on_the_results": {"notes": ["They are fitted to E = −Σ J e·e over pairs of unit vectors, so a positive J favours parallel spins. There are 3 couplings, out to 7.4 Å, which take in those of longer bonds. The fit misses the energies by 0.35 meV per spin, where those energies span 14 meV per spin. So large a misfit could hide weak couplings that matter, so the results are rough.", "All of one atom's couplings add up to: Ru +12.7 meV. In such a sum each counts as positive where it favours this order. In the model, parallel spins lie 14 meV per spin above this order, with the structure held.", "In the model this order is stable against every small turn, so no spiral, canting or other order lies lower.", "The remaining notes are on the crystal's structure and ground state.", "Without a U, the gap in r²SCAN of a compound with moments on an open d shell can be several times too narrow.", "The ground state leaves out spin–orbit coupling, which is strong on Ru, and can change or remove the moments, and with them the order and any gap."]}, "run_times": {"this_property": ["r²SCAN single point, 10 runs (24 atoms, spin-polarised): from 11 s (32 k-points) to 24 s (36 k-points) on 16 vCPUs (Intel Xeon), summing to 2.6 min.", "UppASD, classical Heisenberg Monte Carlo temperature scan with the model's ground state and spin waves (2 spins and 8 couplings per cell, supercells of some thousands of spins): 15 s on 16 vCPUs (Intel Xeon).", "Together these used 46 vCPU-minutes."]}}